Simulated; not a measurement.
{"series": "Ions by the loss of OEt from SiFₙ(OEt), in the gas", "what_changes": "the number of F ligands, n", "about": "These values are gathered from the members' own records, and the series may have further members that aren't given here. A pair of members is compared in the methods that have both. The methods disagree on it if two put it in opposite orders, each by more than any stated margin, and it's otherwise too close to tell if one is within that margin. Signs are counted likewise. A percentage is null where the mean size is within the margin. Agreement between methods doesn't show that they're right.", "quantities": [{"quantity": "the threshold at 0 K of dissociative attachment, with the electron on what is lost, in eV", "methods_and_checks": ["A threshold is the least energy that an electron has to bring for the parts at rest, with no barrier or resonance calculated, and a negative one means that the step gives out energy. Single points in PySCF, in a triple-zeta basis with diffuse functions (quadruple zeta for CCSD(T)), on ωB97X-D3(BJ) structures, with a shared spin–orbit shift and, unless the value is vertical, zero-point energy. A member may never have been made. Each ion has the lowest form that any start reached. Other isomers weren't searched for, and may lie lower. Thresholds of attachment aren't checked against measurements."], "members": [{"member": "e⁻ + Si(OEt) → Si + OEt⁻", "ωB97M-V": 2.98, "PBE0-D3(BJ)": 2.91, "r²SCAN-D4": 2.86, "B2GP-PLYP-D3(BJ)": 2.94, "CCSD(T)": 2.89}, {"member": "e⁻ + SiF(OEt) → SiF + OEt⁻", "ωB97M-V": 3.43, "PBE0-D3(BJ)": 3.25, "r²SCAN-D4": 3.22, "B2GP-PLYP-D3(BJ)": 3.35, "CCSD(T)": 3.36}, {"member": "e⁻ + SiF2(OEt) → SiF2 + OEt⁻", "ωB97M-V": 1.06, "PBE0-D3(BJ)": 1.36, "r²SCAN-D4": 1.47, "B2GP-PLYP-D3(BJ)": 1.32, "CCSD(T)": 1.23}, {"member": "e⁻ + SiF3(OEt) → SiF3 + OEt⁻", "ωB97M-V": 3.84, "PBE0-D3(BJ)": 3.62, "r²SCAN-D4": 3.54, "B2GP-PLYP-D3(BJ)": 3.78, "CCSD(T)": 3.84}], "agreement": {"margin": 0.05, "all methods": {"on_each_member's_sign": {"agree": 4, "disagree": 0}, "on_each_pair's_order": {"agree": 6, "disagree": 0}}, "PBE0-D3(BJ) against ωB97M-V": {"on_each_member's_sign": {"agree": 4, "disagree": 0}, "on_each_pair's_order": {"agree": 6, "disagree": 0}, "mean_difference": -0.0425, "mean_absolute_difference_as_percent_of_the_mean_size": 6.8, "mean_absolute_difference_in_changes_between_members_as_percent_of_their_mean_size": 19.0}, "r²SCAN-D4 against ωB97M-V": {"on_each_member's_sign": {"agree": 4, "disagree": 0}, "on_each_pair's_order": {"agree": 6, "disagree": 0}, "mean_difference": -0.055, "mean_absolute_difference_as_percent_of_the_mean_size": 9.2, "mean_absolute_difference_in_changes_between_members_as_percent_of_their_mean_size": 25.3}, "B2GP-PLYP-D3(BJ) against ωB97M-V": {"on_each_member's_sign": {"agree": 4, "disagree": 0}, "on_each_pair's_order": {"agree": 6, "disagree": 0}, "mean_difference": 0.02, "mean_absolute_difference_as_percent_of_the_mean_size": 3.9, "mean_absolute_difference_in_changes_between_members_as_percent_of_their_mean_size": 11.8}, "CCSD(T) against ωB97M-V": {"on_each_member's_sign": {"agree": 4, "disagree": 0}, "on_each_pair's_order": {"agree": 6, "disagree": 0}, "mean_difference": 0.0025, "mean_absolute_difference_as_percent_of_the_mean_size": 2.9, "mean_absolute_difference_in_changes_between_members_as_percent_of_their_mean_size": 9.7}}}, {"quantity": "the threshold at 0 K of dissociative ionisation, in eV", "methods_and_checks": ["A threshold is the least energy that an electron has to bring for the parts at rest, with no barrier or resonance calculated, and a negative one means that the step gives out energy. Single points in PySCF, in a triple-zeta basis with diffuse functions (quadruple zeta for CCSD(T)), on ωB97X-D3(BJ) structures, with a shared spin–orbit shift and, unless the value is vertical, zero-point energy. A member may never have been made. Each ion has the lowest form that any start reached. Other isomers weren't searched for, and may lie lower. The check that follows covers only the members that are marked as within it. On 16 measured thresholds of dissociative ionisation (of halomethanes, three hydrides and three carbonyls), ωB97M-V is off by a mean of 0.25 eV (2.1%), which passes the limit of 3% that was set beforehand, as do its trends."], "members": [{"member": "e⁻ + Si(OEt) → Si⁺ + OEt + 2 e⁻", "note": "OEt keeps 1 imaginary mode, of up to 64i cm⁻¹, which pushing the atoms that way didn't remove.", "ωB97M-V": 12.42, "PBE0-D3(BJ)": 12.56, "r²SCAN-D4": 12.65, "B2GP-PLYP-D3(BJ)": 12.55, "CCSD(T)": 12.66}, {"member": "e⁻ + SiF(OEt) → SiF⁺ + OEt + 2 e⁻", "note": "OEt keeps 1 imaginary mode, of up to 64i cm⁻¹, which pushing the atoms that way didn't remove.", "ωB97M-V": 12.13, "PBE0-D3(BJ)": 12.23, "r²SCAN-D4": 12.28, "B2GP-PLYP-D3(BJ)": 12.3, "CCSD(T)": 12.37}, {"member": "e⁻ + SiF2(OEt) → SiF2⁺ + OEt + 2 e⁻", "note": "OEt keeps 1 imaginary mode, of up to 64i cm⁻¹, which pushing the atoms that way didn't remove.", "ωB97M-V": 13.39, "PBE0-D3(BJ)": 13.43, "r²SCAN-D4": 13.41, "B2GP-PLYP-D3(BJ)": 13.56, "CCSD(T)": 13.65}, {"member": "e⁻ + SiF3(OEt) → SiF3⁺ + OEt + 2 e⁻", "note": "OEt keeps 1 imaginary mode, of up to 64i cm⁻¹, which pushing the atoms that way didn't remove.", "ωB97M-V": 14.39, "PBE0-D3(BJ)": 14.32, "r²SCAN-D4": 14.29, "B2GP-PLYP-D3(BJ)": 14.49, "CCSD(T)": 14.57}], "agreement": {"margin": 0.05, "all methods": {"on_each_member's_sign": {"agree": 4, "disagree": 0}, "on_each_pair's_order": {"agree": 6, "disagree": 0}}, "PBE0-D3(BJ) against ωB97M-V": {"on_each_member's_sign": {"agree": 4, "disagree": 0}, "on_each_pair's_order": {"agree": 6, "disagree": 0}, "mean_difference": 0.0525, "mean_absolute_difference_as_percent_of_the_mean_size": 0.7, "mean_absolute_difference_in_changes_between_members_as_percent_of_their_mean_size": 8.9}, "r²SCAN-D4 against ωB97M-V": {"on_each_member's_sign": {"agree": 4, "disagree": 0}, "on_each_pair's_order": {"agree": 6, "disagree": 0}, "mean_difference": 0.075, "mean_absolute_difference_as_percent_of_the_mean_size": 1.0, "mean_absolute_difference_in_changes_between_members_as_percent_of_their_mean_size": 14.5}, "B2GP-PLYP-D3(BJ) against ωB97M-V": {"on_each_member's_sign": {"agree": 4, "disagree": 0}, "on_each_pair's_order": {"agree": 6, "disagree": 0}, "mean_difference": 0.143, "mean_absolute_difference_as_percent_of_the_mean_size": 1.1, "mean_absolute_difference_in_changes_between_members_as_percent_of_their_mean_size": 3.2}, "CCSD(T) against ωB97M-V": {"on_each_member's_sign": {"agree": 4, "disagree": 0}, "on_each_pair's_order": {"agree": 6, "disagree": 0}, "mean_difference": 0.23, "mean_absolute_difference_as_percent_of_the_mean_size": 1.8, "mean_absolute_difference_in_changes_between_members_as_percent_of_their_mean_size": 3.1}}}, {"quantity": "the threshold at 0 K of dissociative attachment, with the electron on what remains, in eV", "methods_and_checks": ["A threshold is the least energy that an electron has to bring for the parts at rest, with no barrier or resonance calculated, and a negative one means that the step gives out energy. Single points in PySCF, in a triple-zeta basis with diffuse functions (quadruple zeta for CCSD(T)), on ωB97X-D3(BJ) structures, with a shared spin–orbit shift and, unless the value is vertical, zero-point energy. A member may never have been made. Each ion has the lowest form that any start reached. Other isomers weren't searched for, and may lie lower. Thresholds of attachment aren't checked against measurements."], "members": [{"member": "e⁻ + Si(OEt) → Si⁻ + OEt", "note": "OEt keeps 1 imaginary mode, of up to 64i cm⁻¹, which pushing the atoms that way didn't remove.", "ωB97M-V": 3.25, "PBE0-D3(BJ)": 2.92, "r²SCAN-D4": 2.83, "B2GP-PLYP-D3(BJ)": 3.3, "CCSD(T)": 3.14}, {"member": "e⁻ + SiF(OEt) → SiF⁻ + OEt", "note": "OEt keeps 1 imaginary mode, of up to 64i cm⁻¹, which pushing the atoms that way didn't remove.", "ωB97M-V": 4.23, "PBE0-D3(BJ)": 3.76, "r²SCAN-D4": 3.69, "B2GP-PLYP-D3(BJ)": 4.19, "CCSD(T)": 4.19}, {"member": "e⁻ + SiF2(OEt) → SiF2⁻ + OEt", "note": "OEt keeps 1 imaginary mode, of up to 64i cm⁻¹, which pushing the atoms that way didn't remove.", "ωB97M-V": 2.4, "PBE0-D3(BJ)": 2.37, "r²SCAN-D4": 2.46, "B2GP-PLYP-D3(BJ)": 2.65, "CCSD(T)": 2.63}, {"member": "e⁻ + SiF3(OEt) → SiF3⁻ + OEt", "note": "OEt keeps 1 imaginary mode, of up to 64i cm⁻¹, which pushing the atoms that way didn't remove.", "ωB97M-V": 2.84, "PBE0-D3(BJ)": 2.79, "r²SCAN-D4": 2.88, "B2GP-PLYP-D3(BJ)": 3.07, "CCSD(T)": 3.11}], "agreement": {"margin": 0.05, "all methods": {"on_each_member's_sign": {"agree": 4, "disagree": 0}, "on_each_pair's_order": {"agree": 5, "disagree": 0, "too_close_to_tell": 1}}, "PBE0-D3(BJ) against ωB97M-V": {"on_each_member's_sign": {"agree": 4, "disagree": 0}, "on_each_pair's_order": {"agree": 6, "disagree": 0}, "mean_difference": -0.22, "mean_absolute_difference_as_percent_of_the_mean_size": 6.9, "mean_absolute_difference_in_changes_between_members_as_percent_of_their_mean_size": 27.1}, "r²SCAN-D4 against ωB97M-V": {"on_each_member's_sign": {"agree": 4, "disagree": 0}, "on_each_pair's_order": {"agree": 5, "disagree": 0, "too_close_to_tell": 1}, "mean_difference": -0.215, "mean_absolute_difference_as_percent_of_the_mean_size": 8.3, "mean_absolute_difference_in_changes_between_members_as_percent_of_their_mean_size": 38.3}, "B2GP-PLYP-D3(BJ) against ωB97M-V": {"on_each_member's_sign": {"agree": 4, "disagree": 0}, "on_each_pair's_order": {"agree": 6, "disagree": 0}, "mean_difference": 0.122, "mean_absolute_difference_as_percent_of_the_mean_size": 4.5, "mean_absolute_difference_in_changes_between_members_as_percent_of_their_mean_size": 17.8}, "CCSD(T) against ωB97M-V": {"on_each_member's_sign": {"agree": 4, "disagree": 0}, "on_each_pair's_order": {"agree": 5, "disagree": 0, "too_close_to_tell": 1}, "mean_difference": 0.0875, "mean_absolute_difference_as_percent_of_the_mean_size": 5.1, "mean_absolute_difference_in_changes_between_members_as_percent_of_their_mean_size": 23.9}}}]}